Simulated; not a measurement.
{"formula": "Sr2YbSbO6", "space_group": "P2_1/c", "property": "Mössbauer parameters", "of": {"nucleus": "121Sb"}, "method": {"name": "r²SCAN", "program": "dft", "known_error": "In our tests its isomer shifts missed 16 measured ones by 0.5 mm/s on average, and its quadrupole couplings missed 83 measured ones of various elements, three of them Sb's, by 10% in the median."}, "notes": ["The parameters are for atoms at rest. Velocities are for the γ ray of 37.13 keV. The coupling is eQVzz, for the ground level's tabulated quadrupole moment Q of −543 mb (Stone, IAEA, INDC(NDS)-0833, 2021).", "The hyperfine field rests on the calculated magnetic order, leaves out its orbital and dipolar parts, and isn't given as a value. At Sb in Pd₂MnSb it was 15% too large (Phys. Rev. C 13, OSTI 7362589).", "The isomer shift is against InSb, from the density at the nucleus by a straight line that is fitted to the measured shifts of 16 sites. In our tests that line put InSb itself at +0.47 mm/s, and not at zero. How well it ranks similar crystals hasn't been tested.", "Spin–orbit coupling is left out, which can move the gradients at and beside Yb and Sb. In our tests it moved some heavy elements' by next to nothing, and Bi's in Bi₂Se₃ by over half.", "The gradients are those of the magnetic state, whose order, uneven filling of the orbitals or slight distortion can give a site a gradient or an asymmetry that the structure's symmetry forbids.", "Where the asymmetry is near 1, the signs and Vzz's axis say little.", "The remaining notes are on the crystal's structure and ground state.", "r²SCAN binds trivalent Yb too weakly, by about 0.6 eV for each Yb atom beyond its usual error, and divalent YbCl₂ by 0.4, in our tests against measurement. It also puts Yb's filled 4f levels too high, which narrows the gap of a compound of divalent Yb or closes it.", "Beside the open 4f shell of trivalent Ce, Eu or Yb, the gap in r²SCAN usually opens at the 4f levels, and was 4 to 8 times too narrow in our tests on five oxides.", "With spin–orbit coupling a gap in r²SCAN is usually too narrow, so it needn't be nearer the real one than the gap without.", "r²SCAN can choose the wrong magnetic order, or give one to a crystal that really has none."], "caution": "The crystal's structure or ground state is in some doubt; see the notes after the results.", "values": {"sites": {"Sb": {"isomer_shift_mm_per_s": 8.39, "quadrupole_coupling_mm_per_s": 0.33, "Vzz_1e21_V_per_m2": 0.76, "asymmetry": 0.98, "contact_hyperfine_field_T": null}}}, "structure": {"cell": {"a": 5.793, "b": 5.814, "c": 10.016, "beta": 125.12}, "sites": [["Sr", "4e", 0.2572, 0.0294, 0.7505], ["Yb", "2a", 0, 0, 0], ["Sb", "2d", 0.5, 0, 0.5], ["O", "4e", 0.1911, 0.0179, 0.2631], ["O", "4e", 0.2668, 0.7055, 0.0365], ["O", "4e", 0.3372, 0.2285, 0.0396]], "relaxed_in": "r²SCAN", "starting_structure": "a calculated one from the Materials Project"}, "ground_state": {"method": "r²SCAN", "program": "dft", "energy_above_hull_meV_per_atom": 0, "magnetic_order": "ferromagnetic", "kind_of_order_is_decided_in_this_method": false}, "notes_on_the_results": {"notes": ["At Sb the asymmetry is so near 1 that the quadrupole coupling and Vzz have no sign.", "At Sb the calculation gives a contact hyperfine field of −0.6 T, counted as positive along the crystal's net spin moment.", "By Löwdin's projections, Sb's valence shell holds 0.93 s and 1.77 p electrons, of which the p orbital along the axis of Vzz holds 0.59 electrons, and the two across it 0.59 each on average. These counts move charge from anions to cations, so they compare only between sites with like neighbours, and to about 0.03 electron. In our tests an imbalance of under 0.2 electron followed the gradient poorly. In a few test crystals an s electron was worth about −19 mm/s of shift, and a p electron +1.", "The remaining notes are on the crystal's structure and ground state.", "Learned potentials relaxed some other structures of this formula and put them higher, and DFT didn't calculate them, so one may still be lower.", "The magnetic order is undecided, since the lowest states are too close to rank with confidence."]}, "run_times": {"this_property": ["r²SCAN single point with electric field gradients (20 atoms, 192 k-points, spin-polarised): 6.1 min on 16 vCPUs (AMD EPYC).", "r²SCAN single point (20 atoms, 192 k-points, spin-polarised): 6.4 min on 16 vCPUs (AMD EPYC).", "Together these used 3.3 vCPU-hours."]}}